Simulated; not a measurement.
{"formula": "Rb6Si2O7", "space_group": "P2_1/c", "property": "band gap under pressure", "method": {"name": "r²SCAN, from cells of slightly less and more volume with the shape and atoms relaxed, at 0 K", "program": "dft", "known_error": "In our tests of r²SCAN on nine mostly stiff crystals without moments, the gap's dE/d ln V was on average 1.0 eV from the measured one and its dE/dP 7 meV per GPa, though a soft crystal's error per GPa can be many times that."}, "notes": ["The remaining notes are on the crystal's structure and ground state.", "The gap in r²SCAN is typically 20 to 30% too narrow, by our tests."], "structure": {"cell": {"a": 6.755, "b": 9.21, "c": 11.32, "beta": 125.57}, "sites": [["Rb", "4e", 0.1089, 0.2226, 0.2239], ["Rb", "4e", 0.293, 0.5257, 0.0458], ["Rb", "4e", 0.4801, 0.1477, 0.0915], ["Si", "4e", 0.1666, 0.6316, 0.6234], ["O", "2a", 0, 0, 0], ["O", "4e", 0.0039, 0.2234, 0.4346], ["O", "4e", 0.2296, 0.5779, 0.7789], ["O", "4e", 0.4116, 0.6555, 0.6288]], "relaxed_in": "r²SCAN", "starting_structure": "a measured one from the Crystallography Open Database"}, "values": {"gap_slope_with_pressure_meV_per_GPa": 133, "gap_slope_with_log_volume_eV": -5.57, "least_direct_gap_slope_with_log_volume_eV": -5.57, "hydrostatic_bulk_modulus_GPa": 41.7}, "ground_state": {"method": "r²SCAN", "program": "dft", "energy_above_hull_meV_per_atom": 0, "band_gap_eV": 3.89, "magnetic_order": "none"}, "notes_on_the_results": {"notes": ["With 2% less and more volume (steps of 0.02 in ln V), and the shape and atoms relaxed, the pressure changes by +0.88 and −0.79 GPa, which is a bulk modulus of 41.7 GPa. Each 1% of volume changes a by 0.39%, b by 0.22% and c by 0.40%, and the angles too.", "The r²SCAN gap changes by +112 meV when squeezed and by −111 meV when stretched, so dE/d ln V is −5.57 eV and dE/dP is 133.4 meV per GPa.", "The gap stays direct, so the least direct gap has nearly the same slope."]}, "run_times": {"this_property": ["r²SCAN relaxation in a fixed cell, 7 runs (30 atoms, 72 k-points): from 14 s (1 step) to 46 s (4 steps) on 16 vCPUs, summing to 4.0 min.", "r²SCAN single point with band energies, 3 runs (30 atoms, 16 k-points, bands at 28 k-points): 15 s each on 16 vCPUs (Intel Xeon), summing to 45 s.", "Together these used 76 vCPU-minutes."]}}